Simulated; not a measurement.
{"formula": "Ca2RhO4", "space_group": "Cmmm", "property": "magnetic moments under pressure", "method": {"name": "r²SCAN, from cells of slightly less and more volume with the shape and atoms relaxed, at 0 K", "program": "dft", "known_error": "In our tests of r²SCAN on three strongly magnetic metals, the net moment's fall with pressure was within 12% of the measured one in two of them, but three times too small in YFe₂, and in 29 crystals whose d ln m/d ln V was 1 or more, another meta-GGA found no magnetic order in half, and typically differed by a factor of two in the rest."}, "notes": ["The remaining notes are on the crystal's structure and ground state.", "Without a U, r²SCAN can turn an insulating oxide or halide with moments into a metal.", "r²SCAN can give a metal moments that are too large, or that the real one lacks, and can choose the wrong order."], "caution": "Some of these results are doubtful; see the notes after them.", "values": {"log_moment_slope_with_log_volume": 0.11, "hydrostatic_bulk_modulus_GPa": 107}, "structure": {"cell": {"a": 6.779, "b": 9.112, "c": 3.199}, "sites": [["Ca", "4e", 0.25, 0.25, 0], ["Rh", "2c", 0.5, 0, 0.5], ["O", "4g", 0.3151, 0, 0], ["O", "4j", 0, 0.2772, 0.5]], "relaxed_in": "r²SCAN", "starting_structure": "a calculated one from the Open Quantum Materials Database"}, "ground_state": {"method": "r²SCAN", "program": "dft", "energy_above_hull_meV_per_atom": 25, "magnetic_order": "antiferromagnetic", "kind_of_order_is_decided_in_this_method": false}, "notes_on_the_results": {"notes": ["With 2% less and more volume (steps of 0.02 in ln V), and the shape and atoms relaxed, in the same magnetic order, the pressure changes by +2.23 and −2.06 GPa, which is a bulk modulus of 107 GPa. Each 1% of volume changes a by 0.44%, b by 0.33% and c by 0.24%.", "The integral of the spin density's size, which is 0.15 μB per atom, changes by −0.22% when squeezed and by +0.21% when stretched, so d ln m/d ln V is 0.11.", "Its elastic constants didn't settle whether the structure is mechanically stable, and these results are for it with its symmetry kept.", "The remaining notes are on the crystal's structure and ground state.", "The magnetic order is undecided, since the lowest states are too close to rank with confidence.", "The ground state leaves out spin–orbit coupling, which is strong on Rh, and can change or remove the moments, and with them the order and any gap."]}, "run_times": {"this_property": ["r²SCAN relaxation in a fixed cell, 7 runs (14 atoms, 432 k-points, spin-polarised): from 22 s (1 step) to 48 s (3 steps) on 16 vCPUs (AMD EPYC), summing to 3.8 min."]}}